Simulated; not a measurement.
{"formula": "KMnSbI6", "space_group": "P312", "property": "orbital make-up of the electronic states", "method": {"name": "r²SCAN+U+rVV10 (U = 1.7 eV on Mn), with Löwdin's projections of the states", "program": "our DFT code", "known_error": "In our tests on eleven compounds of Cr to Ni, VASP's U, which acts on other orbitals than our DFT code's, gave the d states 1 to 9 points more of the valence edge, in one made the lowest empty state another band's, and moved the d states' centre up by up to 0.4 eV and the anion's p down by up to 0.6 in the five where those were compared, while another choice of orbitals often changes a share by 10 to 60% of itself."}, "notes": ["Our DFT code projects the states on free atoms' orbitals, made orthogonal by Löwdin's method, and our own script averages over energy, so counts and shares are approximate.", "A shell's centre is the mean energy of the middle 80% of its filled states, over all its element's atoms, and its marks are the means around their 10% and 90% points. Its count includes its share of the bonds, so a formally empty shell has one too.", "Energies are from the valence-band top, and states are counted down to −12 eV, or −17 for K 3p, Sb 5s, Sb 5p and I 5p. A shell may have gaps between its marks, so its centre is a mean and needn't be a level. Weight in a distant band can pull a mark far out, and the centre too.", "The U lowers the filled states of the shell that it acts on and raises the empty ones, so these figures depend on its size.", "The shares of the highest filled and the lowest empty state are means over any states that are degenerate with them. Those within 0.3 eV can differ, since a flatter band nearby can outweigh that state.", "The rest of the states lies in shells that aren't named, such as most elements' outer s, or in no orbital, as between the atoms. Most metals' empty p shells aren't projected on, so their neighbours' counts and shares take in part of that weight.", "These states are calculated without spin–orbit coupling, which would split I 5p and Sb 5p.", "The remaining notes are on the crystal's structure and ground state.", "In our tests on five chlorides and bromides, the gap in r²SCAN with a U was up to 1.5 eV too narrow.", "With spin–orbit coupling a gap in r²SCAN+U+rVV10 is usually too narrow, so it needn't be nearer the real one than the gap without.", "r²SCAN+U+rVV10 can choose the wrong magnetic order, or give one to a crystal that really has none."], "caution": "The crystal's structure or ground state is in some doubt; see the notes after the results.", "structure": {"cell": {"a": 7.625, "c": 7.42}, "sites": [["K", "1a", 0, 0, 0], ["Mn", "1d", "1/3", "2/3", 0.5], ["Sb", "1f", "2/3", "1/3", 0.5], ["I", "6l", 0.0114, 0.3729, 0.7316]], "relaxed_in": "r²SCAN+U+rVV10 (U = 1.7 eV on Mn)", "starting_structure": "a calculated one from the Alexandria database"}, "values": {"filled_shells": {"K 3p": {"electrons_per_atom": 6.0, "centre_eV": -13.03, "lower_mark_eV": -13.1, "upper_mark_eV": -12.8}, "Mn 3d": {"electrons_per_atom": 5.3, "centre_eV": -3.69, "lower_mark_eV": -4.1, "upper_mark_eV": -1.7}, "Sb 5s": {"electrons_per_atom": 2.0, "centre_eV": -7.91, "lower_mark_eV": -11.9, "upper_mark_eV": -0.3}, "Sb 5p": {"electrons_per_atom": 2.4, "centre_eV": null, "lower_mark_eV": null, "upper_mark_eV": -2.2}, "I 5p": {"electrons_per_atom": 5.4, "centre_eV": -1.52, "lower_mark_eV": -3.4, "upper_mark_eV": -0.4}}, "shares_within_0.3_eV_of_the_valence_band_top_percent": {"I 5p": 86, "Sb 5s": 8, "Mn 3d": 5, "the rest": 1}, "shares_within_0.3_eV_of_the_conduction_band_bottom_percent": {"Sb 5p": 54, "I 5p": 32, "Mn 3d": 3, "the rest": 11}, "shares_of_the_highest_filled_state_percent": {"I 5p": 85, "Sb 5s": 14, "Mn 3d": 1, "the rest": 1}, "shares_of_the_lowest_empty_state_percent": {"Sb 5p": 56, "I 5p": 31, "Mn 3d": 1, "the rest": 11}}, "ground_state": {"method": "r²SCAN+U+rVV10", "program": "our DFT code", "energy_above_hull_meV_per_atom": 37, "magnetic_order": "antiferromagnetic"}, "notes_on_the_results": {"notes": ["Part of Sb 5p lies far down, among the s bands, which pull its lower mark down to −9.9 eV, and can pull its centre too, which comes out at −3.72 eV, so neither is given as a value.", "The highest energy at which K 3p holds most of the states is −13.01 eV, and the next band begins 0.30 eV above that.", "The remaining notes are on the crystal's structure and ground state.", "The spins lie 7.4 Å or more apart and hardly couple, so they would be paramagnetic at all but the lowest temperatures.", "The ground state's band edges weren't searched for again with spin–orbit coupling, so its gap with that may be too wide."]}, "run_times": {"this_property": ["Our DFT code, r²SCAN+U+rVV10 single point with density of states (18 atoms, 4×4×4 k-mesh, 9×9×9 k-mesh for the density of states, spin-polarised): 11 min on 16 vCPUs (Intel Xeon)."]}}